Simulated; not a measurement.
{"formula": "Lu2GeBr2", "space_group": "R-3m", "property": "electric field gradients and quadrupole couplings", "method": {"name": "r²SCAN+rVV10", "program": "dft", "known_error": "In our tests on 74 crystals, 83 quadrupole couplings of various elements lay typically 10% from the measured ones, and within 25% four times in five, though small ones can be far off."}, "notes": ["The gradients are for atoms at rest. Vzz is the tensor's principal value of largest size. A coupling is the size of eQVzz/h, for the isotope's tabulated quadrupole moment Q (Stone, IAEA, INDC(NDS)-0833, 2021).", "Spin–orbit coupling is left out, which can move the gradients at and beside Lu. In our tests it moved some heavy elements' by next to nothing, and Bi's in Bi₂Se₃ by over half."], "caution": "The crystal's structure or ground state is in some doubt; see the notes after the results.", "structure": {"cell": {"a": 4.015, "c": 28.963}, "sites": [["Lu", "6c", 0, 0, 0.3863], ["Ge", "3a", 0, 0, 0], ["Br", "6c", 0, 0, 0.2205]], "relaxed_in": "r²SCAN+rVV10", "starting_structure": "a calculated one, made by putting other elements into a structure from the Materials Project or the Crystallography Open Database and relaxing it with the learned potential PET-OMat"}, "values": {"sites": {"Lu": {"Vzz_1e21_V_per_m2": 3.26, "asymmetry": 0.0, "isotope": "175Lu", "quadrupole_coupling_size_MHz": 275, "highest_NQR_line_MHz": 59.0}, "Ge": {"Vzz_1e21_V_per_m2": -0.056, "asymmetry": 0.0, "isotope": "73Ge", "quadrupole_coupling_size_MHz": 0.265, "highest_NQR_line_MHz": 0.044}, "Br": {"Vzz_1e21_V_per_m2": -2.61, "asymmetry": 0.0, "Vzz_axis": "along c", "isotope": "79Br", "quadrupole_coupling_size_MHz": 19.5, "highest_NQR_line_MHz": 9.75}}}, "ground_state": {"method": "r²SCAN+rVV10", "program": "dft", "energy_above_hull_meV_per_atom": 0, "magnetic_order": "none"}, "notes_on_the_results": {"notes": ["By Löwdin's projections, Br's p orbital along the axis of Vzz holds 1.79 electrons, and the two across it 1.77 each on average. These counts move charge from anions to cations, so they compare only between sites with like neighbours, and to about 0.03 electron. In our tests an imbalance of under 0.2 electron followed the gradient poorly.", "The remaining notes are on the crystal's structure and ground state.", "In r²SCAN+rVV10, a gap as narrow as this crystal's is often half the real one, or less."]}, "run_times": {"this_property": ["r²SCAN+rVV10 single point with electric field gradients (5 atoms, 392 k-points): 25 s on 4 vCPUs (Intel Xeon).", "r²SCAN+rVV10 single point (5 atoms, 392 k-points): 26 s on 4 vCPUs (Intel Xeon).", "Together these used 3.4 vCPU-minutes."]}}